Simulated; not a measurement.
{"formula": "Ba3Sr2Au", "space_group": "Immm", "property": "magnetic ground state among collinear orders", "method": {"name": "r²SCAN", "program": "dft", "known_error": "On metals with no moment on V to Ni or in an f shell in our tests, it told rightly whether a magnet has a net moment or is an antiferromagnet in 4 of 7, gave moments to 7 of 18 that have no magnetic order, and made weak magnets' moments several times too large. Its competing phases and elements may have used any of our builds. Put on one zero, their energies agreed within 0.13 meV per atom in nine of ten, but about one magnetic run in fifty ended in another state."}, "notes": ["The moments are spins alone, and a site's is that within a sphere whose radius is about 0.4 of its atom's shortest bond.", "A label such as Ba2 counts that element's sites, in the structure's order."], "caution": "Some of these results are doubtful; see the notes after them.", "values": {"magnetic_order": "antiferromagnetic", "kind_of_order_is_decided_in_this_method": true, "net_moment_μB_per_formula_unit": 0.0, "site_moments_μB": {"Ba2": [0.01, -0.01], "Sr": [0.03, -0.03]}, "list_of_orders": [{"order": "the ground state's order (spins opposed in half of the Sr–Sr pairs at 4.46 Å)", "energy_meV_per_magnetic_atom": -30}, {"order": "spins opposed in all of the Ba1–Ba1 pairs at 6.46 Å", "energy_meV_per_magnetic_atom": -24}, {"order": "parallel spins", "energy_meV_per_magnetic_atom": 0}]}, "structure": {"cell": {"a": 4.551, "b": 6.478, "c": 22.69}, "sites": [["Ba", "2a", 0, 0, 0], ["Ba", "4i", 0, 0, 0.3969], ["Sr", "4i", 0, 0, 0.2041], ["Au", "2d", 0.5, 0, 0.5]], "relaxed_in": "r²SCAN", "starting_structure": "a calculated one from the Alexandria database"}, "ground_state": {"method": "r²SCAN", "program": "dft", "energy_above_hull_meV_per_atom": null}, "notes_on_the_results": {"notes": ["By their coarse meshes of k-points, the list's energies can be several meV off.", "Spins are opposed in half of the Sr–Sr pairs at 4.47 Å and in none at 4.55 Å. Each spin is spread over several atoms or lies between them. The spin density's absolute value adds up to 2.29 μB per formula unit, and the moments within atomic spheres, without their signs, to 0.08. The state that counts as parallel spins has a net moment of 0.33 μB per formula unit, though part of that state's own spin density is opposed, so that its absolute value adds up to 1.28. DFT often gives a metal weak moments that the real one lacks, so this one's may not be real.", "This is the lowest state found from 12 collinear starts. The list's distances and energies, per Sr, are from rougher runs with fewer k-points, on the structure relaxed from parallel spins. With the two compared states relaxed and with the full k-points, this state lies 28 meV per Sr below parallel spins. Most of the moment lies outside the spheres of the atoms that count as magnetic, so these energies aren't couplings between those atoms' spins. The list leaves out the starts that lost their opposed spins, or that were compared only on other k-points, and some higher states.", "Its bands and formation energy have no values with spin–orbit coupling, since the run with it ended with other moments than the run without, which may or may not be the coupling's doing."]}}